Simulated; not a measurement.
{"formula": "Ca2MgBi2", "space_group": "Cmc2_1", "property": "Seebeck coefficient against doping and temperature", "of": {"carriers": "electrons"}, "method": {"name": "Boltzmann equation at a constant relaxation time, on HSE06's bands with spin–orbit coupling, as our own script fitted them to its levels and r²SCAN's", "program": "The DFT code and BoltzTraP2 26.3.1", "known_error": "In our tests on 16 doped crystals with gaps under 1 eV in r²SCAN, it missed 66 measured coefficients by 20 μV/K in the median, and nine in ten by under 70. Our checks add no k-points between the lines that a note describes, so a value can occasionally be off by several times what they show, above all where many bands cross near an edge, as in a supercell."}, "notes": ["Each mass is that of one parabolic band with as many electrons and the same conductivity or Seebeck coefficient. Those are of the electrons alone, and count the undoped crystal's own among them.", "The values without an axis are for grains of all orientations side by side.", "While one sign of carrier conducts, the coefficient depends on how the relaxation time changes with energy, and not on its length. The second set of values has scattering in proportion to the density of states, which in doped crystals missed measurements by more, nearly always falling short, and sometimes had the wrong sign.", "Doping only moves the Fermi level in the static crystal's bands, which is crude at 10²¹ per cm³. Phonon drag and polarons are left out, and whether the crystal can be so doped or so heated isn't calculated.", "The remaining notes are on the crystal's structure and ground state.", "The ground state's two gaps alone don't show whether spin–orbit coupling has inverted the bands.", "Without spin–orbit coupling, the gap in r²SCAN+rVV10 of a compound of Pb, Bi or Po can be far wider than the real one, as it is in PbTe and Bi₂Te₃.", "With spin–orbit coupling a gap in r²SCAN+rVV10 is usually too narrow, unless the bands are inverted, so it needn't be nearer the real one than the gap without."], "caution": "Some of these results are doubtful; see the notes after them.", "values": {"net_doping_per_cm3": [1e+18, 1e+19, 1e+20, 1e+21], "seebeck_coefficient_microvolt_per_K": {"300 K": [-373, -192, -58, null], "600 K": [-88, -252, -106, null], "900 K": [-41, -176, -148, null]}, "seebeck_coefficient_with_scattering_by_density_of_states_microvolt_per_K": {"300 K": [-305, -153, -38, null], "600 K": [78, -172, -67, null], "900 K": [51, -50, -89, null]}, "seebeck_coefficient_by_axis_microvolt_per_K": {"a": {"300 K": [-380, -192, -57, null], "600 K": [-312, -268, -104, null], "900 K": [-229, -265, -146, null]}, "b": {"300 K": [-362, -194, -65, null], "600 K": [81, -230, -110, null], "900 K": [102, -63, -158, null]}, "c": {"300 K": [-339, -191, -59, null], "600 K": [180, -184, -111, null], "900 K": [156, 24, -156, null]}}, "conductivity_over_relaxation_time_1e18_per_ohm_m_s": {"300 K": [0.1, 1.0, 9.3, null], "600 K": [0.35, 1.0, 9.0, null], "900 K": [1.1, 1.4, 8.4, null]}, "conductivity_over_relaxation_time_by_axis_1e18_per_ohm_m_s": {"a": {"300 K": [0.23, 2.3, 21, null], "600 K": [0.53, 2.3, 20, null], "900 K": [1.7, 2.8, 19, null]}, "b": {"300 K": [0.035, 0.34, 3.4, null], "600 K": [0.19, 0.37, 3.3, null], "900 K": [0.69, 0.66, 3.2, null]}, "c": {"300 K": [0.038, 0.36, 3.3, null], "600 K": [0.32, 0.4, 3.3, null], "900 K": [1.1, 0.87, 3.2, null]}}, "undoped_seebeck_coefficient_microvolt_per_K": {"300 K": null, "600 K": 8, "900 K": -20}, "undoped_seebeck_coefficient_with_scattering_by_density_of_states_microvolt_per_K": {"300 K": 295, "600 K": 126, "900 K": 60}, "undoped_seebeck_coefficient_by_axis_microvolt_per_K": {"a": {"300 K": -400, "600 K": -271, "900 K": -218}, "b": {"300 K": null, "600 K": 159, "900 K": 119}, "c": {"300 K": 378, "600 K": 225, "900 K": 166}}, "undoped_conductivity_over_relaxation_time_1e18_per_ohm_m_s": {"300 K": 0.019, "600 K": 0.34, "900 K": 1.1}, "undoped_conductivity_over_relaxation_time_by_axis_1e18_per_ohm_m_s": {"a": {"300 K": 0.019, "600 K": 0.42, "900 K": 1.6}, "b": {"300 K": null, "600 K": 0.22, "900 K": 0.71}, "c": {"300 K": 0.025, "600 K": 0.39, "900 K": 1.1}}, "undoped_carriers_of_each_sign_per_cm3": {"300 K": 6.6e+16, "600 K": 1.5e+18, "900 K": 6.1e+18}, "fermi_level_above_the_conduction_band_bottom_eV": {"300 K": [-0.05, 0.02, 0.18, null], "600 K": [-0.11, -0.02, 0.16, null], "900 K": [-0.13, -0.08, 0.14, null]}, "conductivity_mass_in_electron_masses": {"300 K": [0.28, 0.28, 0.3, null], "600 K": [0.29, 0.29, 0.31, null], "900 K": [0.31, 0.31, 0.34, null]}, "seebeck_mass_in_electron_masses": {"300 K": [0.42, 0.42, 0.43, null], "600 K": [0.42, 0.42, 0.42, null], "900 K": [0.43, 0.43, 0.44, null]}, "highest_power_factor_over_relaxation_time_1e10_W_per_m_K2_s": {"300 K": 4.0, "600 K": 13, "900 K": 24}, "doping_at_that_power_factor_per_cm3": {"300 K": 2e+19, "600 K": 7e+20, "900 K": 8e+20}, "seebeck_coefficient_at_that_power_factor_microvolt_per_K": {"300 K": -139, "600 K": -57, "900 K": -75}, "with_a_coefficient_of_at_least_100_microvolt_per_K": {"highest_power_factor_over_relaxation_time_1e10_W_per_m_K2_s": {"600 K": 11, "900 K": 19}, "doping_at_that_power_factor_per_cm3": {"600 K": 6e+19, "900 K": 3e+20}, "seebeck_coefficient_at_that_power_factor_microvolt_per_K": {"600 K": -140, "900 K": -100}}, "gap_of_these_bands_eV": 0.2}, "structure": {"cell": {"a": 4.726, "b": 17.624, "c": 7.444}, "sites": [["Ca", "4a", 0, 0.023, 0], ["Ca", "4a", 0, 0.1982, 0.3198], ["Mg", "4a", 0, 0.401, 0.1697], ["Bi", "4a", 0, 0.178, 0.7752], ["Bi", "4a", 0, 0.433, 0.7798]], "relaxed_in": "r²SCAN+rVV10", "starting_structure": "a calculated one from the Open Quantum Materials Database"}, "ground_state": {"method": "r²SCAN+rVV10", "program": "dft", "energy_above_hull_meV_per_atom": 0, "magnetic_order": "none"}, "notes_on_the_results": {"notes": ["The bands are r²SCAN's, corrected by a fit to HSE06's own levels at 54 k-points. Near the edges the fit misses a point that is left out of it by about 15 meV, on average.", "The bands have a gap of 0.20 eV, against a gap of 0.15 eV in r²SCAN with spin–orbit coupling.", "Within 0.3 eV of their bottom, the conduction bands have minima at the zone-boundary point k = (0, 1, 0) (one valley). Here k is in the reciprocal axes of the conventional cell. Valleys with a barrier of under 15 meV between them count as one. Where two bands cross, the interpolation can make the crossing look like a valley.", "The sums count the calculated bands' states within 1.2 eV of the band edges, with BoltzTraP2's limit on the Fermi function's argument (fd._FD_XMAX) set to 60. For the second set, our script finds the mean squared velocity at each energy in bins of 0.005 meV, on up to eight randomly shifted k-meshes.", "BoltzTraP2 interpolated the bands from 384 k-points that symmetry leaves distinct, and misses further points near the edges by about 2 meV. The crystal's lattice planes lie up to 8.8 Å apart, so each k-point near a band edge was put on a line of 16 across the zone, at right angles to those planes. As a check, the sums were repeated with lines of half as many, and with a Fourier series that is smoother from one line to the next, and on a coarser mesh of the interpolated bands, each time with other random shifts. That changes the given tables of Seebeck coefficients and conductivities by 5% or less, with a coefficient's size taken as at least 86 μV/K and at most 500. Any that it changes by over 5%, or doesn't give, is null, as is an axis's coefficient wherever its conductivity is. So is any mass or power factor that rests on one, or itself changes by over 10%, or whose best doping isn't settled.", "The undoped crystal's own electrons and holes change the coefficient by 10 μV/K or more up to 10¹⁹ per cm³ at 600 K and up to 10¹⁹ at 900 K, and the second set's often at heavier doping and lower temperature too. Those values hang on the gap, and on giving electrons and holes the same relaxation time.", "The undoped values hang on the gap, and the coefficient above all on the assumption that electrons and holes have the same relaxation time. At 900 K the two sets disagree even in its sign, so the bands alone don't settle it. At 300 K they hold only for a perfect crystal, since a real one's defects can outnumber so few carriers.", "A Seebeck coefficient is also null where the Fermi level would lie over 0.5 eV beyond the gap, which wasn't calculated.", "The highest power factor is sought among the dopings of 10¹⁷ to 10²¹ per cm³ that give the coefficient the carriers' own sign, and leave the Fermi level within 0.5 eV of the gap. At 600 and 900 K it is still rising at one of those limits. At 600 and 900 K its coefficient is under 100 μV/K in size, so the carriers' own conduction of heat would leave a poor thermoelectric."]}, "run_times": {"this_property": ["r²SCAN single point, 2 runs (10 atoms): 10 s (36 k-points) and 19 s (144 k-points) on 4 vCPUs (AMD EPYC).", "r²SCAN single point with band energies (10 atoms, 120 k-points, bands at 102 k-points): 20 s on 16 vCPUs (AMD EPYC).", "r²SCAN single point with band energies, 2 runs (10 atoms, 120 k-points): 25 s (bands at 14 k-points) and 26 s (bands at 24 k-points) on 4 vCPUs (AMD EPYC).", "r²SCAN+SOC single point with band energies, 5 runs (10 atoms, 60 k-points): from 17 s (bands at 12 k-points) to 40 s (bands at 65 k-points) on 16 vCPUs (AMD EPYC), summing to 2.4 min.", "Gaussian-process model of a hybrid's correction to the bands, 4 runs: 1 to 2 s each on 4 vCPUs (AMD EPYC), summing to 7 s.", "HSE06+SOC single point with band energies, 6 runs (10 atoms, 36 k-points, light settings): from 1.8 min (bands at 6 k-points) to 2.0 min (bands at 9 k-points) on 32 vCPUs (AMD EPYC), summing to 11 min.", "r²SCAN+SOC single point with band energies, 3 runs (10 atoms, 60 k-points, bands at 92 k-points): 75 s to 1.7 min each on 16 vCPUs (Intel Xeon), summing to 4.5 min.", "BoltzTraP2, band interpolation and Boltzmann transport, 4 runs (10 atoms, 12 bands): from 18 s to 32 s (both of those: 384 irreducible k-points) on 4 vCPUs, summing to 1.7 min.", "BoltzTraP2, band interpolation and search for valleys (10 atoms, 12 bands, 114 irreducible k-points): 8 s on 4 vCPUs (AMD EPYC).", "Together these used 8.3 vCPU-hours."]}}